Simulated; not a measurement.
{"film": "amorphous In–Zn oxide (In:Zn = 1:3)", "defect": "an oxygen vacancy", "series": "Oxygen vacancies in amorphous In–Zn oxide (In:Zn = 1:3), from site to site", "method": "Plane-wave PAW DFT in our DFT code, at the one k-point (¼, ¼, ¼) and at the film's own fixed lattice. r²SCAN found the structures, with the middle of a smooth cutoff at 330 eV in the searches and then at 540 eV. HSE06, DD-PBE0 and HISS are single points at those structures, at 510 eV. DD-PBE0 has 1/ε∞ = 0.252 of exact exchange, by the film's calculated ε∞, and HISS is a double range-separated hybrid. An even number of electrons was relaxed without spin, and then tested for a lower magnetic state in r²SCAN, but in the hybrids only at saddles with a narrow gap. \"HSE06, relaxed\" is no single point, but has each structure converged again in HSE06. At each charge DFT relaxed starting structures about the site, and for a full shell that stayed there a learned potential proposed more. The lowest form at the site was taken, which needn't be the lowest in the cell. Where hops were searched, it then settled, step by step, into any lower minimum that it reaches with its electrons kept, either over less than 0.2 eV or, if that minimum is no hop away, by a way no higher than its lowest hop. Values are for the settled form unless they say otherwise. A vacancy lies at that O site of the perfect film which is left over when all O are matched to those by the least movement, so it can move while trapped electrons stay on some of the same metals. An ionised one often settles at another site, and its main level then includes that move. Annealing, which wasn't done, would let an ionised one find lower sites and the glass close up further about it, and so raise its levels. A formation energy has the Fermi level at the conduction edge, counts O from ½O₂ and H from ½H₂ at rest, and has Kumagai and Oba's correction for a charge's images. A level (q/q′) is the Fermi level at which those charges tie. Levels are counted from the same method's conduction edge in the perfect cell, with its atoms at rest, so a negative one is in the gap and a positive one in the band. That edge is at Γ, from a 2×2×2 mesh. Electrons that spread over more than a quarter of the atoms are the band's, and give no value. Atoms' shares and charges, lengths and harmonic wavenumbers are r²SCAN's. A free energy adds the ideal gas and three modes for each atom that comes or goes, and no other change in the film's vibrations or edges. To see whether the glass itself had relaxed, each full shell's form was undone, with any missing O put back in the best of up to 25 holes. A form one hop away wasn't, and may include such a gain. It's the end of one of the lowest few hops, and others may end lower. In, Ga and Zn count as bonded to O within 2.65, 2.35 and 2.5 Å, and to H within 2.45, 2.2 and 2.25. A bond to O is broken or made if it passes that by 0.15 Å on both sides. Coordinates are in Å from the O, the vacant site, the H or the middle of two H.", "film's_making": "The film is modelled by 7 cubic, periodic and stoichiometric cells of 153 atoms, with no surface and no hydrogen of their own. A learned potential cooled each from a melt, at 30 K/ps from 1,900 to 700 K, at no pressure. Most compositions were cooled more slowly, but those like this one then tend to crystallise. 3 more of this film's cells were dropped for beginning to crystallise. r²SCAN relaxed the cells to zero pressure, though a cube keeps a shear stress of about 1 GPa, and aged them: it put a vacancy (neutral, and +2) or a proton at each O, or a hydride beside each metal atom, relaxed, undid that and relaxed again, and kept any form that was over 0.04 eV lower with no O–O or metal–metal bond. A wider search can still find lower ones. A sputtered or ALD film isn't made so, and its structure may differ.", "known_errors": "At 34 sites r²SCAN's search was repeated with twice the effort and another seed. Of their 60 forms, 49 kept their energy within 0.05 eV. Seven came out lower, by up to 0.4 eV (about 30% of r²SCAN's gap), and four higher, by up to 0.75. Forms in five compositions were relaxed again in cells eight times as large, in r²SCAN at the lower cutoff and with no new search. Some bare vacancies then gave their electrons to the band, and fell by 0.4 to 1.5 eV (30% of r²SCAN's gap or more), so the small cell can hold forms that a film wouldn't. They were all three neutral ones whose filled level lay within 0.3 eV of the conduction edge, three of 13 from there to 0.7, and seven of nine at +1 within 0.6, but none of 13 deeper forms. With electrons kept at the defect, 39 levels moved by 0.05 eV (root mean square; 4% of that gap), and 81 formation energies by 0.06, but 20 others, in which more than five atoms move over 0.5 Å, by 0.18 (15%). At the same structures, 16 r²SCAN levels differed in VASP by 0.04 eV, and 40 formation energies by 0.07 (root mean squares; 3 and 5% of the gap). From each method's conduction edge, 29 levels lay on average 0.57 eV higher in r²SCAN than in the RPA with G₀W₀'s edge, and 0.40 higher in HSE06 (19 and 14% of G₀W₀'s gap). DD-PBE0's and HISS's differed from the RPA's by 2 and 5% of it (root mean squares), though their gaps are 17% wider. Where the ionised vacancy barely stays at its site, how far it settles depends on the search. ", "lab_check": "We found no measured thermodynamic level or formation energy of this defect in an amorphous film, so those and their trends with composition are unchecked. In crystalline ZnO, each method makes the vacancy deep, with no stable +1 charge, as is observed. Its filled level's depth there was 32% (1.0 eV) less than its absorption peak's energy in HSE06, which misses our bar of 0.8 eV, and 9 to 11% less in DD-PBE0 and HISS. With no bar set, 53 neutral vacancies' filled levels in amorphous InGaZnO₄ were compared with the mean optical depths of states in two sorts of transistor, which were put down to vacancies only by comparison with DFT. On average HSE06's were 17 and 31% too shallow, DD-PBE0's 36 and 13% too deep, and HISS's within 15%. HSE06's gap of amorphous InGaZnO₄ is 21% under measured ones, and DD-PBE0's and HISS's are 8 to 9% over.", "cell": {"atoms": "In18 Zn54 O81", "side_Å": 12.35, "film's_density_g/cm³": 6.03}, "site": "cell 1, site 129 (In3Zn), an O that was chosen at random, apart from its cell's others", "that_O_in_the_perfect_film": {"its_metals_(and_how_many_O_each_has)": "Zn at 2.02 Å (4 O), In at 2.11 Å (5 O), In at 2.11 Å (6 O), In at 2.45 Å (6 O)", "Bader_charge_e": -1.28, "electron's_potential_energy_over_the_mean_at_O_eV": 0.07, "atoms_within_3.5_Å_xyz": "O 0.00 0.00 0.00; Zn -1.01 0.02 1.75; In 0.05 -0.61 -2.02; In 2.05 0.01 0.50; In -1.47 1.87 -0.57; O -0.71 2.10 1.37; O -1.93 0.30 -1.98; O 2.17 -0.96 -1.58; O -1.22 -2.60 -0.10; Zn -2.59 -1.17 -0.61; O 2.33 2.02 -0.37; O -2.85 -0.40 1.19; Zn 1.21 2.68 1.12; O 2.11 -2.06 1.48; O -0.09 2.70 -1.91; O 2.00 1.27 2.37; O -0.04 -0.64 3.31"}, "cell's_gap_eV": {"r²SCAN": 0.95, "HSE06": 2.07, "DD-PBE0": 2.78, "HISS": 2.97, "HSE06, relaxed": 2.12}, "calculated_static_permittivity_in_the_correction": 13.3, "charges": [{"charge": "+2", "starting_structures": "28", "film's_change": {"furthest_move": "O by 1.45 Å", "move_over_0.5_Å": "5 O and 6 Zn", "bonds_broken": "1 In–O and 6 Zn–O", "bonds_made": "1 In–O and 6 Zn–O"}, "atoms_within_3.5_Å_xyz": "O 1.02 1.42 -0.28; In 0.25 -0.43 -1.97; In 2.03 -0.15 0.75; O -1.62 0.21 -1.51; In -1.45 2.06 -0.59; O 2.02 -1.18 -1.17; O -1.07 1.89 1.48; O -1.08 -2.49 0.02; Zn -2.52 -1.16 -0.46; Zn -1.60 0.23 2.43; Zn 0.83 2.44 1.45; O 1.98 1.19 2.44; O -3.07 -0.47 1.30; O 2.14 -2.12 1.60; O -0.12 -0.66 3.37", "formation_energy_eV": {"r²SCAN": 2.19, "HSE06": 2.37, "DD-PBE0": 3.01, "HISS": 3.47, "HSE06, relaxed": 2.41}, "of_which_the_images'_correction_in_r²SCAN_eV": 0.41}, {"charge": "+1", "starting_structures": "3, of which 3 gave electrons to the conduction band", "no_form": "r²SCAN found none here, and the hybrids weren't tried."}, {"charge": "0", "starting_structures": "43, of which 13 gave electrons to the conduction band", "trapped_electrons": {"of_the_highest_filled_level": "In with 4 O has 15% (and gains 0.50 e), In with 5 O has 13% (and gains 0.43 e)", "closest_of_those_metals": "In–In at 3.02 Å, against 3.27 in the perfect film"}, "film's_change": {"furthest_move": "Zn by 0.74 Å", "move_over_0.5_Å": "1 Zn", "bonds_made": "1 Zn–O"}, "atoms_within_3.5_Å_xyz": "In 0.12 -0.56 -1.88; In 1.96 -0.05 0.45; O -0.73 1.93 1.30; In -1.58 2.04 -0.62; O -1.90 0.35 -1.88; Zn -1.43 0.27 2.31; O -1.18 -2.51 -0.06; Zn -2.58 -1.10 -0.57; O 2.34 -1.02 -1.63; O 2.28 1.99 -0.42; Zn 1.23 2.61 1.12; O -2.93 -0.43 1.27; O 2.12 -2.10 1.51; O -0.10 2.74 -1.92; O 2.06 1.27 2.37; O -0.06 -0.62 3.38", "trapped_electrons'_Kohn–Sham_level_eV": {"r²SCAN": 0.0, "HSE06": -0.42, "DD-PBE0": -1.06, "HISS": -0.76, "HSE06, relaxed": -0.66}, "formation_energy_eV": {"r²SCAN": 3.46, "HSE06": 3.29, "DD-PBE0": 3.34, "HISS": 3.92, "HSE06, relaxed": 3.28}}], "level_(+2/0)_from_the_conduction_edge_eV": {"r²SCAN": 0.64, "HSE06": 0.46, "DD-PBE0": 0.16, "HISS": 0.22, "HSE06, relaxed": 0.43}, "stable_charge_at_the_conduction_edge,_before_any_hop": {"r²SCAN": "+2", "HSE06": "+2", "DD-PBE0": "+2", "HISS": "+2", "HSE06, relaxed": "+2"}, "those_methods_agree_on_it": true, "notes": ["At charge +2, the film doesn't go back once the defect is undone, but in r²SCAN stays 0.07 eV over where it began.", "At charge 0, in r²SCAN, the highest filled level lies over the conduction edge or within 0.3 eV of it, so in a larger cell the band may take its electrons.", "At charge 0, r²SCAN's search found a way under 0.2 eV high on which it gives electrons to the conduction band."], "note_on_the_runs": "A run of rough relaxations has up to four, with the time of all and the steps of the longest.", "run_times": ["rough r²SCAN relaxations of a search, in our DFT code, 30 runs (152 to 153 atoms): 41 to 424 s each on 8 vCPUs (AMD EPYC, Intel Xeon).", "relaxations with a learned potential, and not DFT, 2 runs (152 atoms): 6 s each on one shared H100.", "r²SCAN relaxation and single point, in our DFT code, 3 runs (152 to 153 atoms): 208 to 225 s each on 8 vCPUs (AMD EPYC).", "single points in HSE06, DD-PBE0, HISS, with the search for lower states, in our DFT code, 3 runs (152 to 153 atoms): 36 to 46 s each on one H200.", "HSE06 relaxation and single point, in our DFT code, 3 runs (152 to 153 atoms): 17 to 18 s each on one H200.", "the molecule O₂ in each method, in our DFT code (2 atoms): 72 s on one H200.", "r²SCAN force constants by finite differences, in our DFT code (153 atoms): 203 s on 8 vCPUs (AMD EPYC).", "r²SCAN relaxation and single point, in our DFT code (153 atoms): 15 s on one H200.", "single points in r²SCAN, HSE06, DD-PBE0, HISS, with the search for lower states, in our DFT code (153 atoms): 107 s on one H200.", "single points in HSE06, with the search for lower states, in our DFT code (153 atoms): 33 s on one H200."]}